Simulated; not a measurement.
{"formula": "Co2Rh9Ir", "space_group": "P4/mmm", "property": "band gap", "method": {"name": "HSE06, without phonons or spin–orbit coupling", "program": "dft", "known_error": "In our tests HSE06 closed several narrow gaps, of up to 0.3 eV, and an optical one of 0.75 eV. A zero can also be false where the real crystal has a lower symmetry."}, "notes": ["The remaining notes are on the crystal's structure and ground state.", "r²SCAN puts the magnetic metals Cr, Fe and Co too low in energy beside many of their compounds, so one that has been made can seem unstable, most of all where that element is among its competing phases.", "r²SCAN can give a metal moments that are too large, or that the real one lacks, and can choose the wrong order."], "structure": {"cell": {"a": 3.79, "c": 11.238}, "sites": [["Co", "2g", 0, 0, 0.3379], ["Rh", "1c", 0.5, 0.5, 0], ["Rh", "2e", 0, 0.5, 0.5], ["Rh", "2h", 0.5, 0.5, 0.3339], ["Rh", "4i", 0, 0.5, 0.1697], ["Ir", "1a", 0, 0, 0]], "relaxed_in": "r²SCAN", "starting_structure": "a calculated one from the Alexandria database"}, "values": {"band_gap_eV": 0.0}, "ground_state": {"method": "r²SCAN", "program": "dft", "energy_above_hull_meV_per_atom": 32, "band_gap_eV": 0.0, "band_gap_with_spin_orbit_eV": 0.0, "magnetic_order": "antiferromagnetic"}, "run_times": {"this_property": ["HSE06 single point with band energies (24 atoms, 50 k-points, bands at 9 k-points, spin-polarised): 2.8 min on 32 vCPUs (Intel Xeon).", "HSE06 single point (24 atoms, 50 k-points, spin-polarised): 6.2 min on 16 vCPUs (Intel Xeon).", "Together these used 3.2 vCPU-hours."]}}